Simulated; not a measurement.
{"formula": "C6H5F3N2OS", "space_group": "Pnma", "property": "band gap", "method": {"name": "HSE06, without phonons or spin–orbit coupling, but for the values that name the coupling", "program": "dft", "known_error": ""}, "notes": ["Coordinates of k are in the reciprocal axes of the conventional cell."], "structure": {"cell": {"a": 16.914, "b": 6.659, "c": 6.747}, "sites": [["C", "4c", 0.0026, 0.25, 0.0049], ["C", "4c", 0.0802, 0.25, 0.3117], ["C", "4c", 0.1445, 0.25, -0.0037], ["C", "4c", 0.1511, 0.25, 0.1951], ["C", "4c", 0.215, 0.25, 0.8597], ["C", "4c", 0.4376, 0.25, 0.1682], ["H", "4c", 0.0694, 0.25, 0.7532], ["H", "4c", 0.2073, 0.25, 0.2701], ["H", "4c", 0.3865, 0.25, 0.2649], ["H", "8d", 0.0619, 0.6175, 0.5736], ["O", "4c", 0.0794, 0.25, 0.4938], ["N", "4c", 0.0085, 0.25, 0.2079], ["N", "4c", 0.073, 0.25, 0.9051], ["S", "4c", 0.4182, 0.25, 0.6222], ["F", "4c", 0.2826, 0.25, 0.9616], ["F", "8d", 0.2147, 0.0874, 0.7418]], "relaxed_in": "r²SCAN+rVV10", "starting_structure": "a measured one from the Crystallography Open Database"}, "values": {"band_gap_eV": 3.8, "gap_type": "direct", "valence_top_at": "zone-boundary point k = (0.5, 0, 0.5)", "conduction_bottom_at": "zone-boundary point k = (0.5, 0, 0.5)", "least_direct_gap_eV": 3.8, "band_gap_with_spin_orbit_eV": 3.8}, "ground_state": {"method": "r²SCAN+rVV10", "program": "dft", "energy_above_hull_meV_per_atom": 234, "band_gap_eV": 2.9, "magnetic_order": "none"}, "notes_on_the_results": {"notes": ["The valence bands are as high at the zone-boundary point k = (0, 0, 0.5), to within 0.01 eV.", "The conduction bands are as low at a point near k = (0, 0, 0.33), to within 0.01 eV.", "Spin–orbit coupling doesn't change the gap in r²SCAN on this structure, and so is taken not to change HSE06's.", "The remaining notes are on the crystal's structure and ground state.", "Its volume ends 8% smaller than in the measured structure from which it began. The calculation leaves out thermal and zero-point expansion."]}, "run_times": {"this_property": ["HSE06 single point with band energies (72 atoms, 18 k-points, bands at 6 k-points): 63 s on 32 vCPUs (Intel Xeon).", "r²SCAN single point, 2 runs (72 atoms): 19 s (18 k-points) and 24 s (60 k-points) on 16 vCPUs (Intel Xeon).", "r²SCAN single point with band energies, 2 runs (72 atoms, 18 k-points): 22 s (bands at 15 k-points) and 84 s (bands at 37 k-points) on 16 vCPUs (Intel Xeon).", "r²SCAN+SOC single point with band energies (72 atoms, 18 k-points, with a search for the band edges over many further k-points): 46 s on 16 vCPUs (Intel Xeon).", "Together these used 86 vCPU-minutes.", "Of these, the runs added for a study of the band edges with spin–orbit coupling (methods run: r²SCAN, r²SCAN+SOC) used 52 vCPU-minutes.", "A calculation may also rest on runs that weren't added for it."]}}